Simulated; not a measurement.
{"formula": "La2Si", "space_group": "Pnma", "property": "Bader charges", "method": {"name": "r²SCAN, with Bader's analysis of the density", "program": "our DFT code", "known_error": "In our tests on over 100 crystals, our DFT code's and VASP's mean charges of an element differed by 0.01 e in the median, and by about 0.3 e at most, in perchlorates, where our DFT code's match a calculation with all the electrons."}, "notes": ["Sites are numbered by element in the order of the structure's list, and are given only where an element's atoms differ by 0.05 e or more.", "A Bader charge is not an oxidation state: in a salt it's usually smaller, and in an alloy it also counts how the atoms share the space.", "Our own script averages the atoms' charges, and gives any maximum of the density on a bond between two like atoms of a non-metal or metalloid to those atoms.", "Electrons between the atoms, as in an electride, count as an atom's unless the density has a maximum there.", "The remaining notes are on the crystal's structure and ground state.", "r²SCAN can give a metal moments that are too large, or that the real one lacks, and can choose the wrong order."], "caution": "The crystal's structure or ground state is in some doubt; see the notes after the results.", "structure": {"cell": {"a": 8.102, "b": 4.608, "c": 9.732}, "sites": [["La", "4c", 0.0389, 0.25, 0.1644], ["La", "4c", 0.1381, 0.25, 0.5684], ["Si", "4c", 0.2439, 0.25, 0.8723]], "relaxed_in": "r²SCAN", "starting_structure": "a calculated one from the Alexandria database"}, "values": {"mean_charges_e": {"La": 1.0, "Si": -2.0}, "charges_of_unlike_sites_e": {"La1": 1.11, "La2": 0.89}, "mean_basin_volumes_Å3": {"La": 27.8, "Si": 35.2}}, "ground_state": {"method": "r²SCAN", "program": "our DFT code", "energy_above_hull_meV_per_atom": 13, "magnetic_order": "ferromagnetic"}, "notes_on_the_results": {"notes": ["The remaining notes are on the crystal's structure and ground state.", "Another structure of this formula, one from Alexandria in space group P-62m, lies 7 meV per atom below the crystal."]}, "run_times": {"this_property": ["Our DFT code, r²SCAN single point with Bader charges (12 atoms, 270 k-points, spin-polarised): 44 s on 16 vCPUs (AMD EPYC)."]}}